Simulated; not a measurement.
{"material": "amorphous SiO₂/largely crystalline HfO₂ with an oxide layer of 75% Sr and 25% Nb", "family": "dipole layers between amorphous silica and largely crystalline hafnia", "design": {"dopant": "Nb", "codopant": "Sr", "share": 75}, "added_cations_1e14_per_cm2": {"Nb": 1.81, "Sr": 5.44}, "method": "Learned potentials made this structure. NEP89 quenched the two films, and PET-MAD relaxed them, and then, with every mass set to 25 u, melted the middle of the stack at 5000 K, held it at 3200 K for 4.5 ps, cooled it to 1400 K in 9 ps and then to 100 K, and relaxed it. r²SCAN at 500 eV (PAW, Γ point, dipole correction) then relaxed it for up to 12 steps, towards 0.12 eV/Å. Atoms tagged 0 stayed where the potentials put them, and those tagged 2 moved as one body. The undoped stacks' and crystalline oxides' values were calculated beforehand in the DFT code, with the same PAW files. A threshold shift is the vacuum step of a blank, which is the same stack with a layer of HfO₂, less this stack's.", "check_against_measurements": "This method missed its check: for six elements, differences between mean shifts were 0.32 V off, where 0.25 was allowed and predicting no change gives 0.44. That supports a large change's direction, and not its size. The other quantities are unchecked. No measured shift was compared for Nb. Measured with Sr alone, in other stacks: the most negative of five caps of unknown dose (Kirsch et al., Applied Physics Letters, 2008), whose shifts were 0.25 to 0.6 V in size (Sivasubramani et al., VLSI Symposium 2007).", "limits": "There is no silicon channel, gate metal or fixed charge, and the layer was put at the interface by hand. The potentials have no explicit long-range electrostatics. PET-MAD's energies favour large dipoles more than r²SCAN's do, so it probably exaggerates differences between layers. The slab's free faces can set its gap. The melt's height is fixed by an assumed volume for each oxide, which the added thickness mostly repeats.", "note": "This is one small glass. Its step scatters from glass to glass by 0.6 to 1.2 V, depending on the layer, so only the mean of many is a prediction. A state's shares are as the DFT code divides it among the atoms, and another division would give other shares.", "zero_of_the_shifts": "The blank only adds HfO₂ to HfO₂, which should shift nothing, yet its vacuum step lies 0.26 ± 0.05 V from that of the stack with no layer, for an unknown cause. So the zero of these shifts is unsure by about that much, and those from the blank were mostly more negative than the measured ones.", "threshold_shift_of_all_cells_V": {"mean": -0.974, "standard_error": 0.083, "cells": 128, "mean_from_the_stack_with_no_layer": -0.709}, "r2SCAN": {"vacuum_step_hafnia_less_silica_eV": -0.844, "slab_gap_eV": 3.871, "highest_filled_state_shares": {"O": 0.92, "Si": 0.0, "Hf": 0.06, "Sr": 0.01, "Nb": 0.0}, "lowest_empty_state_shares": {"O": 0.35, "Si": 0.02, "Hf": 0.06, "Sr": 0.01, "Nb": 0.56}, "threshold_shift_V": -0.522, "largest_force_left_eV_per_angstrom": 0.043, "dopants": {"Nb": {"effective_coordination_number": 5.0, "oxygen_bond_angstrom": 1.94, "share_of_its_oxygens_on_Si": 0.55, "share_of_its_oxygens_on_Hf": 0.36}, "Sr": {"effective_coordination_number": 4.6, "oxygen_bond_angstrom": 2.478, "share_of_its_oxygens_on_Si": 0.33, "share_of_its_oxygens_on_Hf": 0.67}}, "Si_O_Si_bridges": 42, "oxygens_on_one_Si": 12, "O_O_bonds": 0}, "structure_from_the_learned_potentials": {"cell_angstrom": [10.5, 10.5, 30.0], "elements": "O O O O O Si Si O Si Si Si Si O O O O O O Si O O O Si O Si Si O Si Si O O O O O O Si O O O O Si O O O O Si Si Si O O O Si Si Si O O O O O O O Si O O O Si O O Si Si O O Hf O O O Hf Hf O O O O Hf O O Hf O O Hf O Hf O O O Hf O O O O O Hf Hf O O O O O O O Hf O O O O O O O Hf Hf Hf Hf O O O O O Hf O O Hf Hf O O Hf Hf O O Hf Hf O Hf Hf O O O Sr Sr O O Sr O Nb O Nb Sr O O O O O Sr O Sr", "tags": "0001110111010010110000111011001110100011000101001010110000100111100011111221121121211121112222111222211222222112111211222111222222121121121112211111111111111111111", "positions_angstrom": [[0.65, 7.372, 8.936], [7.923, 1.244, 9.165], [8.606, 9.774, 6.152], [3.94, 0.1, 15.085], [5.073, 10.178, 12.777], [8.097, 6.681, 10.222], [7.054, 9.508, 6.595], [7.057, 6.682, 11.451], [7.941, 2.828, 9.506], [5.435, 6.912, 11.574], [3.577, 5.791, 7.527], [4.784, 9.848, 11.232], [9.646, 9.429, 8.46], [1.666, 3.479, 5.6], [9.001, 8.012, 10.472], [0.365, 2.667, 7.698], [0.3, 4.26, 12.15], [2.337, 5.796, 11.717], [6.63, 6.561, 7.33], [2.725, 1.775, 7.222], [2.504, 6.864, 6.928], [7.392, 6.573, 8.775], [5.394, 0.235, 14.319], [1.746, 1.338, 11.652], [9.315, 4.292, 11.562], [6.426, 0.661, 8.902], [5.62, 0.346, 10.246], [1.628, 4.843, 12.864], [10.016, 9.482, 6.892], [9.395, 3.806, 5.827], [9.115, 2.956, 10.629], [1.542, 5.561, 14.26], [5.214, 8.346, 10.828], [0.58, 0.2, 6.709], [9.421, 9.358, 14.401], [1.262, 1.297, 7.711], [8.175, 3.65, 8.14], [7.003, 2.709, 5.901], [10.132, 3.136, 17.205], [4.71, 5.736, 10.724], [0.353, 3.848, 6.552], [1.536, 0.612, 9.14], [5.041, 6.431, 7.619], [6.899, 3.221, 17.394], [3.737, 4.37, 6.781], [5.862, 2.624, 11.562], [5.783, 1.675, 6.21], [3.136, 2.977, 6.216], [8.315, 4.345, 12.796], [4.432, 2.27, 5.483], [6.49, 9.737, 14.896], [7.929, 3.869, 6.554], [3.218, 5.166, 10.493], [1.795, 0.067, 10.614], [6.676, 9.743, 8.168], [6.801, 7.912, 6.425], [5.627, 1.62, 7.845], [6.175, 0.134, 5.768], [4.366, 1.942, 11.702], [0.434, 5.36, 7.168], [0.163, 8.031, 6.475], [10.282, 8.562, 9.662], [0.568, 9.486, 10.793], [9.113, 5.461, 10.462], [3.207, 9.868, 10.829], [0.928, 6.899, 7.381], [2.892, 5.455, 8.958], [7.207, 5.324, 6.443], [9.89, 9.736, 15.887], [2.874, 2.543, 11.792], [2.885, 3.572, 10.542], [2.504, 3.432, 13.102], [10.457, 2.681, 19.175], [1.518, 0.127, 22.504], [10.262, 8.232, 24.514], [7.012, 4.055, 20.371], [8.438, 5.526, 20.398], [3.265, 1.544, 22.987], [0.852, 0.047, 15.894], [5.117, 1.134, 18.758], [6.766, 0.174, 24.459], [6.05, 7.068, 16.091], [10.263, 6.792, 22.99], [5.493, 8.896, 19.268], [5.692, 3.886, 12.586], [8.517, 2.222, 16.615], [5.014, 7.907, 22.7], [3.944, 5.118, 16.242], [1.678, 10.414, 20.408], [2.82, 8.589, 16.439], [5.014, 9.38, 24.089], [8.525, 5.379, 22.505], [3.264, 0.175, 24.46], [8.511, 7.905, 22.703], [3.24, 2.145, 18.803], [3.286, 6.097, 20.701], [6.786, 1.004, 20.787], [6.76, 8.233, 24.517], [5.014, 2.658, 22.697], [6.766, 5.423, 24.459], [5.015, 4.13, 24.088], [1.354, 5.462, 20.26], [8.586, 2.333, 14.627], [10.267, 5.424, 24.464], [3.265, 5.425, 24.462], [3.265, 8.235, 24.515], [8.526, 0.127, 22.505], [1.517, 5.377, 22.505], [10.267, 0.173, 24.462], [9.927, 7.847, 18.811], [10.277, 1.369, 20.89], [8.515, 2.656, 22.702], [3.248, 1.357, 20.798], [8.28, 9.132, 19.192], [10.088, 4.228, 20.341], [1.514, 7.905, 22.704], [3.023, 10.275, 18.419], [5.758, 5.29, 16.789], [3.263, 6.795, 22.989], [6.762, 6.794, 22.99], [1.515, 9.38, 24.09], [5.377, 6.044, 18.602], [6.903, 4.646, 15.136], [1.305, 1.3, 18.916], [5.019, 0.131, 22.504], [10.266, 2.983, 24.512], [8.515, 9.379, 24.089], [6.763, 2.984, 24.513], [1.517, 2.656, 22.7], [1.517, 4.129, 24.089], [8.692, 0.115, 20.348], [3.267, 2.983, 24.514], [6.753, 6.56, 20.942], [5.191, 5.284, 20.373], [6.764, 1.546, 22.989], [0.037, 9.365, 20.112], [8.64, 6.35, 18.632], [8.518, 4.129, 24.089], [4.839, 10.275, 20.337], [3.164, 9.161, 20.738], [6.508, 2.486, 19.242], [10.266, 1.542, 22.988], [5.016, 5.38, 22.503], [1.842, 3.814, 19.073], [7.076, 1.788, 12.229], [3.489, 7.72, 18.634], [1.846, 3.981, 16.132], [4.669, 3.529, 19.451], [10.177, 6.698, 20.868], [9.09, 0.66, 12.838], [2.97, 1.957, 16.849], [6.994, 3.314, 13.897], [5.158, 7.021, 13.118], [2.661, 10.425, 16.508], [6.798, 9.055, 17.307], [9.956, 8.481, 16.918], [6.436, 3.158, 10.111], [8.802, 0.272, 16.588], [8.536, 1.705, 18.919], [5.844, 1.819, 14.526], [3.527, 7.019, 14.78], [1.2, 6.745, 18.772], [7.342, 7.522, 14.135]]}, "structure_after_r2SCAN": {"cell_angstrom": [10.5, 10.5, 30.0], "elements": "O O O O O Si Si O Si Si Si Si O O O O O O Si O O O Si O Si Si O Si Si O O O O O O Si O O O O Si O O O O Si Si Si O O O Si Si Si O O O O O O O Si O O O Si O O Si Si O O Hf O O O Hf Hf O O O O Hf O O Hf O O Hf O Hf O O O Hf O O O O O Hf Hf O O O O O O O Hf O O O O O O O Hf Hf Hf Hf O O O O O Hf O O Hf Hf O O Hf Hf O O Hf Hf O Hf Hf O O O Sr Sr O O Sr O Nb O Nb Sr O O O O O Sr O Sr", "tags": "0001110111010010110000111011001110100011000101001010110000100111100011111221121121211121112222111222211222222112111211222111222222121121121112211111111111111111111", "positions_angstrom": [[0.65, 7.372, 8.936], [7.923, 1.244, 9.165], [8.606, 9.774, 6.152], [3.78, 0.033, 15.056], [5.028, 10.129, 12.771], [8.079, 6.656, 10.241], [7.054, 9.508, 6.595], [7.029, 6.658, 11.456], [7.946, 2.824, 9.512], [5.408, 6.865, 11.599], [3.577, 5.791, 7.527], [4.766, 9.804, 11.222], [9.646, 9.429, 8.46], [1.666, 3.479, 5.6], [8.987, 7.99, 10.459], [0.365, 2.667, 7.698], [0.273, 4.21, 12.199], [2.307, 5.73, 11.742], [6.63, 6.561, 7.33], [2.725, 1.775, 7.222], [2.504, 6.864, 6.928], [7.392, 6.573, 8.775], [5.265, 0.093, 14.355], [1.754, 1.299, 11.645], [9.287, 4.235, 11.621], [6.426, 0.661, 8.902], [5.641, 0.286, 10.246], [1.618, 4.761, 12.9], [10.016, 9.482, 6.892], [9.395, 3.806, 5.827], [9.115, 2.948, 10.627], [1.521, 5.426, 14.324], [5.169, 8.288, 10.846], [0.58, 0.2, 6.709], [9.255, 9.05, 14.506], [1.262, 1.297, 7.711], [8.175, 3.65, 8.14], [7.003, 2.709, 5.901], [9.962, 2.878, 17.318], [4.687, 5.676, 10.758], [0.353, 3.848, 6.552], [1.536, 0.612, 9.14], [5.041, 6.431, 7.619], [6.743, 2.965, 17.505], [3.737, 4.37, 6.781], [5.867, 2.568, 11.571], [5.783, 1.675, 6.21], [3.136, 2.977, 6.216], [8.296, 4.225, 12.87], [4.432, 2.27, 5.483], [6.292, 9.538, 14.967], [7.929, 3.869, 6.554], [3.19, 5.13, 10.499], [1.788, 0.043, 10.604], [6.676, 9.743, 8.168], [6.801, 7.912, 6.425], [5.627, 1.62, 7.845], [6.175, 0.134, 5.768], [4.363, 1.901, 11.636], [0.434, 5.36, 7.168], [0.163, 8.031, 6.475], [10.269, 8.548, 9.66], [0.568, 9.455, 10.784], [9.08, 5.44, 10.548], [3.2, 9.836, 10.783], [0.928, 6.899, 7.381], [2.892, 5.455, 8.958], [7.207, 5.324, 6.443], [9.743, 9.445, 15.988], [2.875, 2.504, 11.753], [2.858, 3.535, 10.503], [2.525, 3.372, 13.073], [10.278, 2.401, 19.286], [1.324, -0.189, 22.614], [10.068, 7.916, 24.625], [6.83, 3.762, 20.471], [8.248, 5.234, 20.511], [3.071, 1.228, 23.098], [0.716, -0.277, 15.954], [4.96, 0.837, 18.846], [6.573, -0.142, 24.569], [5.942, 6.814, 16.199], [10.069, 6.476, 23.101], [5.314, 8.608, 19.406], [5.684, 3.786, 12.642], [8.362, 1.973, 16.708], [4.82, 7.591, 22.811], [3.855, 4.876, 16.313], [1.468, 10.134, 20.533], [2.899, 8.418, 16.45], [4.821, 9.064, 24.2], [8.332, 5.062, 22.615], [3.071, -0.142, 24.571], [8.318, 7.588, 22.813], [3.061, 1.849, 18.892], [3.094, 5.81, 20.806], [6.602, 0.714, 20.893], [6.567, 7.917, 24.627], [4.82, 2.342, 22.808], [6.572, 5.107, 24.57], [4.821, 3.814, 24.198], [1.168, 5.186, 20.356], [8.512, 2.128, 14.717], [10.074, 5.107, 24.575], [3.071, 5.109, 24.572], [3.072, 7.918, 24.625], [8.332, -0.189, 22.615], [1.323, 5.061, 22.616], [10.073, -0.144, 24.572], [9.719, 7.553, 18.914], [10.075, 1.077, 20.996], [8.321, 2.34, 22.812], [3.065, 1.052, 20.9], [8.094, 8.862, 19.253], [9.905, 3.943, 20.45], [1.32, 7.589, 22.814], [2.857, 10.063, 18.428], [5.651, 5.033, 16.908], [3.069, 6.479, 23.1], [6.568, 6.478, 23.101], [1.321, 9.064, 24.2], [5.17, 5.755, 18.706], [6.853, 4.421, 15.256], [1.128, 1.027, 19.05], [4.826, -0.185, 22.614], [10.073, 2.667, 24.622], [8.321, 9.062, 24.2], [6.569, 2.668, 24.624], [1.324, 2.339, 22.811], [1.323, 3.813, 24.2], [8.503, -0.179, 20.444], [3.073, 2.667, 24.624], [6.56, 6.258, 21.047], [4.997, 4.988, 20.477], [6.57, 1.23, 23.099], [-0.162, 9.074, 20.21], [8.449, 6.041, 18.728], [8.324, 3.813, 24.199], [4.656, 9.997, 20.453], [2.957, 8.883, 20.777], [6.337, 2.199, 19.342], [10.072, 1.226, 23.098], [4.822, 5.064, 22.614], [1.658, 3.54, 19.182], [7.062, 1.707, 12.235], [3.306, 7.468, 18.704], [1.684, 3.865, 16.294], [4.491, 3.223, 19.568], [9.979, 6.419, 20.961], [8.907, 0.397, 13.011], [2.768, 1.755, 16.935], [6.961, 3.154, 13.955], [5.146, 6.942, 13.147], [2.549, 10.226, 16.523], [6.544, 8.856, 17.405], [9.796, 8.189, 17.014], [6.445, 3.139, 10.134], [8.667, 0.017, 16.645], [8.358, 1.405, 18.998], [5.804, 1.65, 14.547], [3.546, 6.802, 14.835], [1.014, 6.452, 18.851], [7.288, 7.29, 14.275]]}, "run_times": ["melt and quench of 2 cells with the learned potential PET-MAD, 64 runs (163 atoms): 3,030 to 8,620 s each on 4 vCPUs (AMD EPYC, Intel Xeon).", "r²SCAN relaxation, 128 runs (163 atoms): 146 to 1,236 s each on 16 vCPUs (AMD EPYC, Intel Xeon).", "HSE06 single point, 4 runs (163 atoms): 432 to 804 s each on 16 vCPUs (AMD EPYC)."]}